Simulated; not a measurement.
{"formula": "Ce3AlTiS7", "space_group": "P6_3", "property": "surface energy and band edges", "of": {"face": "(1 0 -1 0)", "termination": "S, with S at 0.47 Å and Ce at 0.83 Å beneath it as cut"}, "method": {"name": "r²SCAN on a slab", "program": "dft", "known_error": "Magnets with a gap are untested, and on ten faces of other crystals ionisation energies were on average 0.8 eV too low in r²SCAN and 0.4 eV off in HSE06, and up to 1.7 and 1.1 too low."}, "notes": ["The slab was started in the crystal's magnetic order, and no other was tried at the face.", "Its f electrons can settle in other orbitals than the crystal's, which isn't checked directly. In our tests that moved a metal's surface energy by about 0.1 J/m², and made an oxide's far too high.", "The moments are sizes, for each element's outermost atoms, however deep those lie. Each is within a sphere whose radius is about 0.4 of its atom's shortest bond, so a change in that bond at the face changes the value by that alone.", "The cut breaks 12.8 Ce–S (2.86 to 3.08 Å) bonds per nm², for the two new faces together.", "The slab's atoms weren't shaken in DFT, so any distortion that orders the orbitals at the face may have been missed. In our tests with a U on six faces whose ions have a choice of orbitals, shaking lowered two surface energies, by 12 and 23%.", "The slab is bare and stoichiometric. A learned potential (PET-OMat) chose its cut and starting positions, from which r²SCAN relaxed it, with its middle held. A reconstruction may have been missed.", "The remaining notes are on the crystal's structure and ground state.", "r²SCAN leaves the 4f electron of trivalent Ce at the Fermi level, which can make an insulator a metal. A partly filled 4f shell has several states in r²SCAN, and a calculation can end in one that is up to 0.1 eV per atom above the lowest.", "Beside the open 4f shell of trivalent Ce, Eu or Yb, the gap in r²SCAN usually opens at the 4f levels, and was 4 to 8 times too narrow in our tests on five oxides.", "r²SCAN can choose the wrong magnetic order, or give one to a crystal that really has none."], "caution": "The crystal's structure or ground state is in some doubt; see the notes after the results.", "structure": {"cell": {"a": 10.012, "c": 6.268}, "sites": [["Ce", "6c", 0.1491, 0.3776, 0], ["Al", "2b", "1/3", "2/3", 0.4245], ["Ti", "2a", 0, 0, 0.3288], ["S", "2b", "1/3", "2/3", 0.7813], ["S", "6c", 0.0933, 0.2289, 0.5812], ["S", "6c", 0.0976, 0.5755, 0.2805]], "relaxed_in": "r²SCAN", "starting_structure": "a calculated one from the Materials Project", "slab": {"atoms": 72, "thickness_A": 26.1, "surface_cell": {"a": 6.27, "b": 9.98, "gamma": 90.0}}}, "values": {"surface_energy_J_per_m2": 0.75, "ionisation_energy_eV": 4.26, "electron_affinity_eV": 4.09, "gap_at_face_eV": 0.16, "tensile_surface_stress_averaged_over_directions_N_per_m": 1.0, "outer_atoms_move_out_from_slab_middle_A": {"S": -0.3}, "moment_within_spheres_of_topmost_atoms_μB": {"Ce": 1.18, "Ti": 1.14}, "their_moment_within_spheres_in_the_crystal_μB": {"Ce": 1.03, "Ti": 1.16}}, "ground_state": {"method": "r²SCAN", "program": "dft", "energy_above_hull_meV_per_atom": 0, "magnetic_order": "ferromagnetic", "kind_of_order_is_decided_in_this_method": false}, "notes_on_the_results": {"notes": ["A calculation of the band edges in HSE06 failed.", "The remaining notes are on the crystal's structure and ground state.", "The magnetic order is undecided, since an order that lay near or below parallel spins in rougher runs has no final run on this structure.", "A distortion to a lower symmetry strains the crystal by up to 0.3% and shifts atoms by up to 0.04 Å, which is averaged out in the structure that is given."]}, "run_times": {"this_property": ["The learned potential PET-OMat, first guess at the structure, which DFT may not use (24 atoms): 9 s on 4 vCPUs (AMD EPYC).", "The learned potential PET-OMat, screening and relaxations of candidate slabs, 5 runs: from 62 s (at most 96 atoms, 1 face) to 4.2 min (at most 96 atoms, 13 faces) on 16 vCPUs, summing to 9.1 min.", "r²SCAN relaxation in a fixed cell, 7 runs (spin-polarised, cell with vacuum): from 6.5 min (48 atoms, 12 k-points, 7 steps) to 35 min (96 atoms, 6 k-points, 11 steps) on 16 vCPUs, summing to 2.4 h.", "r²SCAN single point, 11 runs (spin-polarised): from 2.5 min (24 atoms, 60 k-points) to 27 min (96 atoms, 9 k-points, cell with vacuum) on 16 vCPUs, summing to 2.5 h.", "r²SCAN single point, 2 runs (96 atoms, 30 k-points, spin-polarised, cell with vacuum): 39 to 63 min each on 32 vCPUs (Intel Xeon).", "r²SCAN single point with band energies, 4 runs (spin-polarised): from 3.3 min (24 atoms, 45 k-points, bands at 1 k-point) to 27 min (96 atoms, 9 k-points, bands at 14 k-points, cell with vacuum) on 16 vCPUs (Intel Xeon), summing to 67 min.", "HSE06 single point with band energies, with its SCF unconverged, 4 runs (24 atoms, 18 k-points, bands at 11 k-points, spin-polarised): 2.1 to 14 min each on 32 vCPUs (Intel Xeon), summing to 24 min.", "PBEsol+U single point, with its SCF unconverged (24 atoms, 8 k-points, spin-polarised): 6.2 min on 16 vCPUs (Intel Xeon).", "PBEsol+U single point, with its SCF unconverged (24 atoms, 8 k-points, spin-polarised): 19 min on 4 vCPUs (Intel Xeon).", "PBEsol+U single point (24 atoms, 8 k-points, spin-polarised): 13 min on 16 vCPUs (Intel Xeon).", "PBEsol+U single point (24 atoms, 8 k-points, spin-polarised): 2.4 min on 4 vCPUs (Intel Xeon).", "PBEsol+U search for the lowest filling of the orbitals (24 atoms, 8 k-points, spin-polarised, light settings): 8.6 min on 16 vCPUs (Intel Xeon).", "r²SCAN relaxation in a fixed cell, with its SCF unconverged, 2 runs (72 atoms, 18 k-points, spin-polarised, cell with vacuum): 5.6 to 7.3 h each on 16 vCPUs (Intel Xeon).", "r²SCAN relaxation in a fixed cell, out of memory (72 atoms, 18 k-points, spin-polarised, cell with vacuum): 4 s on 32 vCPUs (Intel Xeon).", "Together these used 382 vCPU-hours.", "These runs were for 4 cuts of its faces together."]}}